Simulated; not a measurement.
{"formula": "C2H9B7Sb2", "space_group": "Pna2_1", "property": "electric field gradients and quadrupole couplings", "method": {"name": "r²SCAN+rVV10", "program": "dft", "known_error": "In our tests on 74 crystals, 83 quadrupole couplings of various elements lay typically 10% from the measured ones, and within 25% four times in five, though small ones can be far off."}, "notes": ["The gradients are for atoms at rest. Vzz is the tensor's principal value of largest size. A coupling is the size of eQVzz/h, for the isotope's tabulated quadrupole moment Q (Stone, IAEA, INDC(NDS)-0833, 2021). A site's number counts its element's sites in the structure's order.", "Spin–orbit coupling is left out, which can move the gradients at and beside Sb. In our tests it moved some heavy elements' by next to nothing, and Bi's in Bi₂Se₃ by over half.", "Our tests had no ²H. Where water or a CH₃, NH₃ or NH₄ group turns, a measured coupling is an average, and can be far smaller.", "The remaining notes are on the crystal's structure and ground state.", "In a crystal of molecules, the gap in r²SCAN+rVV10 was typically 35 to 45% narrower than by G₀W₀ in our tests."], "caution": "Some of these results are doubtful; see the notes after them.", "structure": {"cell": {"a": 20.336, "b": 6.595, "c": 6.52}, "sites": [["B", "4a", 0.0893, 0.1672, 0], ["B", "4a", 0.0948, 0.9193, 0.3432], ["B", "4a", 0.1075, 0.9137, 0.0665], ["B", "4a", 0.152, 0.3361, 0.1174], ["B", "4a", 0.1719, 0.0932, 0.0241], ["B", "4a", 0.1758, 0.909, 0.225], ["B", "4a", 0.2048, 0.1587, 0.2645], ["C", "4a", 0.0479, 0.0412, 0.1881], ["C", "4a", 0.1573, 0.0333, 0.4409], ["Sb", "4a", 0.0386, 0.3738, 0.2415], ["Sb", "4a", 0.1491, 0.3667, 0.4919], ["H", "4a", 0.0003, 0.0182, 0.6494], ["H", "4a", 0.0637, 0.2039, 0.84], ["H", "4a", 0.0735, 0.7715, 0.429], ["H", "4a", 0.0933, 0.783, 0.9482], ["H", "4a", 0.1732, 0.4801, 0.0308], ["H", "4a", 0.1824, 0.9666, 0.5714], ["H", "4a", 0.2068, 0.0868, 0.8783], ["H", "4a", 0.2145, 0.7743, 0.2311], ["H", "4a", 0.2382, 0.6877, 0.7943]], "relaxed_in": "r²SCAN+rVV10", "starting_structure": "a measured one from the Crystallography Open Database"}, "values": {"sites": {"B1": {"Vzz_1e21_V_per_m2": -1.38, "asymmetry": 0.33, "isotope": "11B", "quadrupole_coupling_size_MHz": 1.36, "highest_NQR_line_MHz": 0.69}, "B2": {"Vzz_1e21_V_per_m2": 0.94, "asymmetry": 0.97, "isotope": "11B", "quadrupole_coupling_size_MHz": 0.924, "highest_NQR_line_MHz": 0.53}, "B3": {"Vzz_1e21_V_per_m2": -1.3, "asymmetry": 0.58, "isotope": "11B", "quadrupole_coupling_size_MHz": 1.27, "highest_NQR_line_MHz": 0.672}, "B4": {"Vzz_1e21_V_per_m2": -1.76, "asymmetry": 0.32, "isotope": "11B", "quadrupole_coupling_size_MHz": 1.73, "highest_NQR_line_MHz": 0.879}, "B5": {"Vzz_1e21_V_per_m2": -1.02, "asymmetry": 0.4, "isotope": "11B", "quadrupole_coupling_size_MHz": 1.0, "highest_NQR_line_MHz": 0.515}, "B6": {"Vzz_1e21_V_per_m2": -1.37, "asymmetry": 0.52, "isotope": "11B", "quadrupole_coupling_size_MHz": 1.34, "highest_NQR_line_MHz": 0.7}, "B7": {"Vzz_1e21_V_per_m2": -1.51, "asymmetry": 0.28, "isotope": "11B", "quadrupole_coupling_size_MHz": 1.48, "highest_NQR_line_MHz": 0.75}, "C1": {"Vzz_1e21_V_per_m2": -2.19, "asymmetry": 0.72}, "C2": {"Vzz_1e21_V_per_m2": -2.19, "asymmetry": 0.7}, "Sb1": {"Vzz_1e21_V_per_m2": -29.7, "asymmetry": 0.87, "Vzz_axis": "at 63° to its shortest bond (to C)", "isotope": "121Sb", "quadrupole_coupling_size_MHz": 391, "highest_NQR_line_MHz": 105}, "Sb2": {"Vzz_1e21_V_per_m2": 25.6, "asymmetry": 0.97, "Vzz_axis": "at 36° to its shortest bond (to C)", "isotope": "121Sb", "quadrupole_coupling_size_MHz": 337, "highest_NQR_line_MHz": 89.5}, "H1": {"Vzz_1e21_V_per_m2": 2.88, "asymmetry": 0.04, "isotope": "2H", "quadrupole_coupling_size_MHz": 0.199, "highest_NQR_line_MHz": 0.151}, "H2": {"Vzz_1e21_V_per_m2": 2.01, "asymmetry": 0.03, "isotope": "2H", "quadrupole_coupling_size_MHz": 0.139, "highest_NQR_line_MHz": 0.105}, "H3": {"Vzz_1e21_V_per_m2": 1.95, "asymmetry": 0.02, "isotope": "2H", "quadrupole_coupling_size_MHz": 0.135, "highest_NQR_line_MHz": 0.102}, "H4": {"Vzz_1e21_V_per_m2": 2.01, "asymmetry": 0.03, "isotope": "2H", "quadrupole_coupling_size_MHz": 0.139, "highest_NQR_line_MHz": 0.105}, "H5": {"Vzz_1e21_V_per_m2": 2.04, "asymmetry": 0.01, "isotope": "2H", "quadrupole_coupling_size_MHz": 0.141, "highest_NQR_line_MHz": 0.106}, "H6": {"Vzz_1e21_V_per_m2": 2.87, "asymmetry": 0.04, "isotope": "2H", "quadrupole_coupling_size_MHz": 0.198, "highest_NQR_line_MHz": 0.151}, "H7": {"Vzz_1e21_V_per_m2": 2.05, "asymmetry": 0.01, "isotope": "2H", "quadrupole_coupling_size_MHz": 0.141, "highest_NQR_line_MHz": 0.106}, "H8": {"Vzz_1e21_V_per_m2": 2.03, "asymmetry": 0.02, "isotope": "2H", "quadrupole_coupling_size_MHz": 0.14, "highest_NQR_line_MHz": 0.106}, "H9": {"Vzz_1e21_V_per_m2": 1.99, "asymmetry": 0.02, "isotope": "2H", "quadrupole_coupling_size_MHz": 0.138, "highest_NQR_line_MHz": 0.104}}}, "ground_state": {"method": "r²SCAN+rVV10", "program": "dft", "energy_above_hull_meV_per_atom": 133, "magnetic_order": "none"}, "notes_on_the_results": {"notes": ["By Löwdin's projections, Sb1's p orbital along the axis of Vzz holds 1.14 electrons, and the two across it 0.79 each on average; Sb2's p orbital along the axis of Vzz holds 0.67 electrons, and the two across it 0.97 each on average. These counts move charge from anions to cations, so they compare only between sites with like neighbours, and to about 0.03 electron. In our tests such counts followed large changes of a gradient, but not always those of about 10%.", "Where the asymmetry is near 1, Vzz's sign and axis say little."]}, "run_times": {"this_property": ["r²SCAN+rVV10 single point with electric field gradients (80 atoms, 50 k-points): 59 s on 16 vCPUs (Intel Xeon).", "r²SCAN+rVV10 single point (80 atoms, 50 k-points): 2.0 min on 16 vCPUs (Intel Xeon).", "Together these used 48 vCPU-minutes."]}}